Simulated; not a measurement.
{"formula": "Ca2CuAl3", "space_group": "P6_3/mmc", "property": "plasma frequency and Fermi velocity", "method": {"name": "r²SCAN", "program": "The DFT code and BoltzTraP2 26.3.1", "known_error": "In our tests on 28 metals, its plasma frequencies missed the measured ones by 13% in the median and were mostly too high, most of all in the magnets Fe and FeSn, at 1.7 and 2.6 times the measured."}, "notes": ["BoltzTraP2 interpolated the bands from 1188 irreducible k-points. The sums over the Fermi surface are at 300 K, without spin–orbit coupling. The plasma frequency is Drude's, unscreened. All electrons are taken to have one mean free path λ, which isn't calculated. Correlations that make electrons heavier are left out."], "structure": {"cell": {"a": 5.619, "c": 8.747}, "sites": [["Ca", "4f", "1/3", "2/3", 0.0616], ["Cu", "2a", 0, 0, 0], ["Al", "6h", 0.8359, 0.6718, 0.25]], "relaxed_in": "r²SCAN", "starting_structure": "a calculated one from the Alexandria database"}, "values": {"plasma_frequency_eV": 3.56, "rms_fermi_velocity_1e5_m_per_s": 5.34, "resistivity_times_mean_free_path_1e-16_ohm_m2": 22.1, "lowest_plasma_frequency_eV": 2.97, "highest_plasma_frequency_eV": 3.81, "resistivity_times_mean_free_path_along_best_axis_1e-16_ohm_m2": 20.5, "resistivity_times_mean_free_path_along_worst_axis_1e-16_ohm_m2": 26.0}, "ground_state": {"method": "r²SCAN", "program": "dft", "energy_above_hull_meV_per_atom": 9, "magnetic_order": "none"}, "notes_on_the_results": {"notes": ["The plasma frequency is 3.81 eV in the ab plane and 2.97 along c, with a root mean square of 3.56. On their own k-mesh, these sums have 0.34 states per eV and atom at the Fermi level.", "The resistivity times λ is 20.5 × 10⁻¹⁶ Ω m² in the ab plane and 26.0 along c, with a harmonic mean of 22.1."]}, "run_times": {"this_property": ["r²SCAN single point with band energies (12 atoms, 245 k-points, bands at 48 k-points): 18 s on 4 vCPUs (AMD EPYC).", "r²SCAN single point with band energies, 8 runs (12 atoms, 245 k-points): from 10 s (bands at 95 k-points) to 32 s (bands at 1,188 k-points) on 16 vCPUs (AMD EPYC), summing to 2.1 min.", "BoltzTraP2, band interpolation and Boltzmann transport, 5 runs (12 atoms, 6 bands): from 3 s (48 irreducible k-points) to 14 s (1,188 irreducible k-points) on 4 vCPUs (Intel Xeon), summing to 34 s.", "Together these used 37 vCPU-minutes."]}}